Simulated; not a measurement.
{"formula": "Ba2RhPdGa6", "space_group": "R-3m", "property": "relaxed structure and formation energy", "method": {"name": "r²SCAN", "program": "dft", "known_error": "On alloys and other crystals with few anions or none in our tests, it missed measured formation enthalpies by 0.05 eV per atom and volumes by 1.5% on average. Its competing phases and elements may have used any of our builds. Put on one zero, their energies agreed within 0.13 meV per atom in nine of ten, but about one magnetic run in fifty ended in another state."}, "notes": ["A learned potential took the relaxation's first steps, and DFT finished it. No distortion of lower symmetry was looked for, except any that an order of spins or orbitals brings, so the crystal may be unstable against one.", "The hull is built from a list of measured and predicted phases of these elements, in the same method. Most of those were relaxed by a learned potential and then loosely by DFT, which in a few left the potential's cell as it was.", "In our tests the cohesive energies of 22 transition metals missed by 0.4 eV per atom on average, and a compound carries its elements' errors in proportion.", "The states at the Fermi level are averaged over about 0.1 eV.", "Our list of phases has no other structure of this formula, so none was compared."], "structure": {"cell": {"a": 6.585, "c": 17.788}, "sites": [["Ba", "6c", 0, 0, 0.2061], ["Rh", "3a", 0, 0, 0], ["Pd", "3b", 0, 0, 0.5], ["Ga", "18h", 0.1343, 0.8657, 0.6159]], "relaxed_in": "r²SCAN", "before_relaxation": {"source": "a calculated one from the Alexandria database", "space_group": "R-3m", "cell": {"a": 6.666, "c": 17.921}, "sites": [["Ba", "6c", 0, 0, 0.2083], ["Rh", "3a", 0, 0, 0], ["Pd", "3b", 0, 0, 0.5], ["Ga", "18h", 0.1358, 0.8642, 0.6144]]}}, "values": {"formation_energy_eV_per_atom": -0.601, "energy_above_hull_meV_per_atom": 34, "cohesive_energy_eV_per_atom": 3.67, "band_gap_eV": 0.0, "states_at_fermi_level_per_eV_per_atom": 0.35, "unenhanced_sommerfeld_coefficient_mJ_per_K2_per_mol_of_atoms": 0.83, "density_g_per_cm3": 6.73, "volume_Å3_per_atom": 22.26, "magnetic_order": "none", "dimensions_of_bonding": 3, "is_polar": false, "nearest_neighbours_Å": {"Rh–Ga": 2.44, "Pd–Ga": 2.57, "Ba–Ga": 3.52}, "neighbours": {"Ba": "12 Ga (3 at 3.52 and 9 at 3.58 Å), 1 Rh at 3.67 Å, 3 Pd at 3.87 Å and 3 Ba at 4.05 Å", "Rh": "6 Ga at 2.44 Å and 2 Ba at 3.67 Å", "Pd": "6 Ga at 2.57 Å and 6 Ba at 3.87 Å [icosahedron]", "Ga": "1 Rh at 2.44 Å, 1 Pd at 2.57 Å, 4 Ga (2 at 2.65 and 2 at 2.90 Å) and 4 Ba (1 at 3.52 and 3 at 3.58 Å)"}, "lowest_mixture_of_other_formulas": [{"formula": "BaGa4", "space_group": "I4/mmm", "share_of_atoms": 0.375, "formation_energy_eV_per_atom": -0.509, "structure_is_from": "the Materials Project"}, {"formula": "BaRh2Ga3", "space_group": "Cmcm", "share_of_atoms": 0.3, "formation_energy_eV_per_atom": -0.721, "structure_is_from": "OQMD"}, {"formula": "BaPd2Ga2", "space_group": "P2_1/c", "share_of_atoms": 0.25, "formation_energy_eV_per_atom": -0.739, "structure_is_by_analogy": true}, {"formula": "BaGa2", "space_group": "P6/mmm", "share_of_atoms": 0.075, "formation_energy_eV_per_atom": -0.577, "structure_is_from": "the Materials Project"}], "energy_above_that_mixture_meV_per_atom": 34}, "notes_on_the_results": {"notes": ["The formation energy is relative to bcc Ba, fcc Rh, fcc Pd (ferromagnetic in r²SCAN, unlike the real metal; the moments lower that metal by about 10 meV per Pd atom) and α-Ga.", "No lower state came from starting with parallel or opposed spins."]}, "run_times": {"relaxation_and_ground_state": ["The learned potential PET-MAD, first guess at the structure, which DFT may not use (10 atoms): 12 s on 4 vCPUs (AMD EPYC).", "r²SCAN single point, 6 runs (10 atoms): from 9 s (200 k-points, light settings) to 21 s (432 k-points) on 4 vCPUs (AMD EPYC), summing to 91 s.", "r²SCAN single point, 3 runs (20 atoms, spin-polarised, light settings): from 13 s (81 k-points) to 24 s (100 k-points) on 16 vCPUs (AMD EPYC), summing to 55 s.", "r²SCAN relaxation (10 atoms, 6×6×6 k-mesh, 5 steps): 11 s on 16 vCPUs (AMD EPYC).", "r²SCAN single point with band energies (10 atoms, 6×6×6 k-mesh, bands at 111 k-points): 13 s on 16 vCPUs (AMD EPYC).", "Together these used 28 vCPU-minutes."]}}